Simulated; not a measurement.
{"formula": "K2Li2PuS4", "space_group": "C2/m", "property": "Bader charges", "method": {"name": "r²SCAN, with Bader's analysis of the density", "program": "our DFT code", "known_error": "In our tests on over 100 crystals, our DFT code's and VASP's mean charges of an element differed by 0.01 e in the median, and by about 0.3 e at most, in perchlorates, where our DFT code's match a calculation with all the electrons."}, "notes": ["Sites are numbered by element in the order of the structure's list, and are given only where an element's atoms differ by 0.05 e or more.", "A Bader charge is not an oxidation state: in a salt it's usually smaller, and in an alloy it also counts how the atoms share the space.", "Our own script averages the atoms' charges, and gives any maximum of the density on a bond between two like atoms of a non-metal or metalloid to those atoms.", "The values leave out spin–orbit coupling.", "The remaining notes are on the crystal's structure and ground state.", "A partly filled 5f shell has several states in r²SCAN, and a calculation can end in one that is up to 0.1 eV per atom above the lowest, with another gap and another ranking of the magnetic orders.", "r²SCAN puts the filled 5f levels of plutonium too high and the empty ones too low, so the real gap may be much wider than r²SCAN's.", "With spin–orbit coupling a gap in r²SCAN is usually too narrow, so it needn't be nearer the real one than the gap without.", "r²SCAN can choose the wrong magnetic order, or give one to a crystal that really has none."], "caution": "The crystal's structure or ground state is in some doubt; see the notes after the results.", "structure": {"cell": {"a": 14.696, "b": 4.075, "c": 7.438, "beta": 110.31}, "sites": [["K", "4i", 0.1379, 0, 0.5618], ["Li", "4i", 0.3179, 0, 0.012], ["Pu", "2a", 0, 0, 0], ["S", "4i", 0.1949, 0, 0.1692], ["S", "4i", 0.4833, 0, 0.2305]], "relaxed_in": "r²SCAN", "starting_structure": "a calculated one from the Alexandria database"}, "values": {"mean_charges_e": {"K": 0.82, "Li": 0.87, "Pu": 1.96, "S": -1.34}, "charges_of_unlike_sites_e": {"S1": -1.42, "S2": -1.26}, "mean_basin_volumes_Å3": {"K": 21.9, "Li": 3.4, "Pu": 18.9, "S": 34.8}}, "ground_state": {"method": "r²SCAN", "program": "our DFT code", "energy_above_hull_meV_per_atom": 3, "magnetic_order": "antiferromagnetic"}, "notes_on_the_results": {"notes": ["The remaining notes are on the crystal's structure and ground state.", "The ground state's moments on plutonium are the spins alone, without the orbital moments that spin–orbit coupling brings. The real moments on plutonium, and their order, may be quite different, or they may vanish."]}, "run_times": {"this_property": ["Our DFT code, r²SCAN single point with Bader charges (18 atoms, 120 k-points, spin-polarised): 70 s on 16 vCPUs (Intel Xeon)."]}}